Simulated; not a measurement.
{"formula": "Cu2Br3F", "space_group": "C2/m", "property": "relaxed structure and formation energy", "method": {"name": "r²SCAN+U+rVV10 (U = 3 eV on Cu)", "program": "dft", "known_error": "On oxides, oxysalts and halides of mono- and divalent Cu in our tests, each left out of the fit of its elements' energies, it missed measured formation enthalpies by 0.02 eV per atom on average. Its competing phases and elements may have used any of our builds. Put on one zero, their energies agreed within 0.13 meV per atom in nine of ten, but about one magnetic run in fifty ended in another state."}, "notes": ["The hull is built from a list of measured and predicted phases of these elements, in the same method. Most of those were relaxed by a learned potential and then loosely by DFT, which in a few left the potential's cell as it was.", "The energies of the metals with a U, and of O₂, F₂ and Cl₂, each have a shift that is fitted to measured formation enthalpies.", "A label such as Cu1 counts that element's sites, in the structure's order.", "The formation energy is relative to Cu's fitted energy, solid Br₂ and F₂'s fitted energy.", "Our list of phases has no other structure of this formula, so none was compared.", "Its gap is called direct or indirect in the zone of the magnetic cell, which is twice as large as the crystal's primitive cell and folds its bands.", "In our tests on five chlorides and bromides, the gap in r²SCAN with a U was up to 1.5 eV too narrow. We have tested no fluoride, whose gap may be several eV too narrow.", "r²SCAN+U+rVV10 can choose the wrong magnetic order, or give one to a crystal that really has none."], "caution": "Some of these results are doubtful; see the notes after them.", "structure": {"cell": {"a": 18.582, "b": 3.383, "c": 12.638, "beta": 136.61}, "sites": [["Cu", "4i", 0.1024, 0, 0.3491], ["Cu", "4i", 0.3724, 0, 0.1493], ["Br", "4i", 0.2095, 0, 0.8269], ["Br", "4i", 0.3507, 0, 0.7257], ["Br", "4i", 0.4273, 0, 0.5485], ["F", "4i", 0.0738, 0, 0.8658]], "relaxed_in": "r²SCAN+U+rVV10 (U = 3 eV on Cu)", "before_relaxation": {"source": "a calculated one from the Alexandria database", "space_group": "C2/m", "cell": {"a": 18.568, "b": 3.369, "c": 12.86, "beta": 131.51}, "sites": [["Cu", "4i", 0.0891, 0, 0.3241], ["Cu", "4i", 0.3633, 0, 0.1404], ["Br", "4i", 0.22, 0, 0.8361], ["Br", "4i", 0.3631, 0, 0.7522], ["Br", "4i", 0.4299, 0, 0.5614], ["F", "4i", 0.0747, 0, 0.8621]]}}, "values": {"formation_energy_eV_per_atom": -0.72, "energy_above_hull_meV_per_atom": 88, "band_gap_eV": 0.12, "gap_is_direct": false, "least_direct_gap_eV": 0.79, "density_g_per_cm3": 4.7, "volume_Å3_per_atom": 22.74, "magnetic_order": "antiferromagnetic", "kind_of_order_is_decided_in_this_method": true, "net_moment_μB_per_formula_unit": 0.0, "dimensions_of_bonding": 1, "is_polar": false, "nearest_neighbours_Å": {"Cu–F": 2.04, "Cu–Br": 2.39}, "neighbours": {"Cu1": "1 F at 2.27 Å and 4 Br (2 at 2.39 and 2 at 2.42 Å) [CuFBr₄ square pyramid]", "Cu2": "2 F at 2.04 Å (112° apart) and 4 Br (2 at 2.44, 1 at 2.79 and 1 at 2.80 Å) [CuF₂Br₄ octahedron, uneven bonds, angles 80 to 112°]", "Br1": "3 Cu (2 at 2.44 and 1 at 2.80 Å, the nearest two 88° apart)", "Br2": "2 Cu at 2.39 Å (90° apart)", "Br3": "3 Cu (2 at 2.42 and 1 at 2.79 Å, the nearest two 89° apart)", "F": "3 Cu (2 at 2.04 and 1 at 2.27 Å)"}, "shortest_distances_of_other_pairs_Å": {"Cu–Cu": 3.38}, "lowest_mixture_of_other_formulas": [{"formula": "CuBr2", "space_group": "C2/m", "share_of_atoms": 0.75, "formation_energy_eV_per_atom": -0.451, "structure_is_from": "the Materials Project"}, {"formula": "CuF2", "space_group": "P2_1/c", "share_of_atoms": 0.25, "formation_energy_eV_per_atom": -1.88, "structure_is_from": "the Materials Project"}], "energy_above_that_mixture_meV_per_atom": 88}, "notes_on_the_results": {"notes": ["DFT reaches this structure both by itself and after a learned potential has taken the relaxation's first steps. No distortion of lower symmetry was looked for, except any that an order of spins or orbitals brings, so the crystal may be unstable against one.", "Through its 4 Br and 1 F, Cu1 shares edges with 4 Cu. Through its 4 Br and 2 F, Cu2 shares edges with 6 Cu.", "The strongest bonds, judged by their lengths, form chains, and the shortest contact between those is Cu–Br at 3.47 Å.", "Occupations of the d shells' natural orbitals, out of 1 for each spin, with U = 3 eV on Cu: Cu1, majority 1.00 × 3, 0.99 × 2 and minority 1.00 × 3, 0.99, 0.55; Cu2, majority 1.00 × 3, 0.99 × 2 and minority 1.00 × 3, 0.99, 0.43.", "The electrons with a U may settle in several states, and this is the lowest that a search found in this cell."]}, "run_times": {"relaxation_and_ground_state": ["The learned potential PET-MAD, first guess at the structure, which DFT may not use (12 atoms): 10 s on 4 vCPUs (AMD EPYC).", "r²SCAN+U+rVV10 single point, 5 runs (12 atoms): from 8 s (96 k-points, light settings) to 14 s (48 k-points, spin-polarised) on 4 vCPUs (AMD EPYC), summing to 56 s.", "r²SCAN+U+rVV10 single point, 33 runs (spin-polarised, light settings): from 5 s (24 atoms, 12 k-points) to 15 s (24 atoms, 48 k-points) on 16 vCPUs (AMD EPYC), summing to 5.3 min.", "r²SCAN+U+rVV10 search for the lowest filling of the orbitals, 3 runs (spin-polarised, light settings): from 23 s (24 atoms, 6 k-points) to 93 s (12 atoms, 24 k-points) on 4 vCPUs (AMD EPYC), summing to 3.4 min.", "r²SCAN+U+rVV10 relaxation, 8 runs (spin-polarised): from 6 s (12 atoms, 81 k-points, 2 steps) to 60 s (24 atoms, 162 k-points, 7 steps) on 16 vCPUs (AMD EPYC), summing to 4.1 min.", "r²SCAN+U+rVV10 single point with band energies, 3 runs (24 atoms, 162 k-points, spin-polarised): from 22 s (bands at 15 k-points) to 54 s (bands at 98 k-points) on 16 vCPUs (AMD EPYC), summing to 1.8 min.", "Together these used 3.3 vCPU-hours."]}}